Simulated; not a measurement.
{"title": "2 P (top layer) → P₂(g) + a dimer vacancy, at the two atoms of one dimer (bare P and bare P) on Si(001)-2×1", "sort": "desorption of a group V dimer", "process": "epitaxy on Si from the vapour, or its doping, pretreatment or contamination", "equation": "2 P (top layer) → P₂(g) + a dimer vacancy", "surface": "Si(001)-2×1: rows of dimers, eight to a cell. It is clean. The site is the two atoms of one dimer (P and P), which are bare.", "series": [{"series": "desorption of a group V dimer, as the top layers change (reaction: 2 P (top layer) → P₂(g) + a dimer vacancy; crystal: Si; face: (001)-2×1; cover of the other sites: none; at the two atoms of one dimer (bare P and bare P))", "what_changes": "the top layers", "here": "the crystal's own"}, {"series": "desorption of a group V dimer, as the reaction changes (crystal: Si; face: (001)-2×1; cover of the other sites: none; site: the two atoms of one dimer)", "what_changes": "the reaction", "here": "2 P (top layer) → P₂(g) + a dimer vacancy, at the two atoms of one dimer (bare P and bare P)"}, {"series": "desorption of a group V dimer, as the crystal changes (reaction: 2 P (top layer) → P₂(g) + a dimer vacancy; face: (001)-2×1; cover of the other sites: none; at the two atoms of one dimer (bare P and bare P))", "what_changes": "the crystal", "here": "Si"}, {"series": "desorption of a group V dimer, as the strain changes (reaction: 2 P (top layer) → P₂(g) + a dimer vacancy; crystal: Si; face: (001)-2×1; cover of the other sites: none; at the two atoms of one dimer (bare P and bare P))", "what_changes": "the strain", "here": "none"}], "method": {"slab": "The slab has 7 atomic layers, and was built at the bulk's r²SCAN+rVV10 lattice constants. Its lowest two layers are held, as is the underside's ending of H. The top's reconstruction and cover were chosen, and weren't tested against others. For this record DFT relaxed all but the 64 held atoms of the slab's 144 (Si₁₁₀P₂H₃₂), in a periodic cell of 15.37 by 15.37 Å at 90° (2.36 nm²) that is 25 Å high.", "dft": "Plane-wave PAW DFT in our DFT code, with a cutoff of 510 eV (around which the plane waves fade out), the single k-point (0.25, 0.25), Gaussian smearing of 0.02 eV and a dipole correction. Each gas is one molecule in a box, at the same cutoff. Structures were converged on r²SCAN+rVV10's own forces, to 0.03 eV/Å unless a doubt says otherwise, by our optimiser, in which a learned potential only chooses the next point. Each energy is then a single point with a search for lower electronic states, magnetic ones included. The values in HSE06-D3(BJ), rev-vdW-DF2 and RPBE are such single points on r²SCAN+rVV10's structures, and not those methods' own minima or saddles. RPBE has no dispersion term, so can put a state that dispersion binds, as it does a large adsorbed molecule, far too high.", "search": "Paths were searched with the potential PET-MAD (PET-MAD-S 1.6, learned from r²SCAN without spin), with D3(BJ) added. From 1 choice of reacting atoms it relaxed 102 poses with the bonds half made, tried to climb from 8 of them to saddles, and drove the bonds from 10 other starts, and found 4 paths, repeats included. 2 of the lowest paths were then tried in DFT. The record gives one that runs downhill from the gas if there is one, and otherwise the lowest, preferring those without side reactions. Each saddle has a negative curvature in DFT, and was followed down on both sides. A lower path, or another reaction altogether, may exist.", "zero_point_terms": "They are harmonic, from the vibrations of 16 atoms at and around the reacting bonds, with all the others held. Each is for r²SCAN+rVV10's own states, and needn't suit a method whose value is between others."}, "known_errors": ["This sort of step hasn't been checked against measurements. Where 17 of our saddles' energies from the gas were set against experiments, mostly for small molecules on silicon and metals, r²SCAN+rVV10 was off by 0.38 eV on average (70% of their mean size), and too low in 16. On the same structures the error was 0.30 eV (55%) in rev-vdW-DF2, 0.28 eV (51%) in RPBE.", "In 94 random steps of this kind, a second search with two to four times the tries found a path more than 0.1 eV lower, or one with no barrier, in 6, where barriers averaged 1.0 eV. Six slower ones hadn't ended, and neither search can find a mechanism that wasn't among its routes.", "On our structures, mostly of non-metals, VASP's single points repeated 133 of r²SCAN+rVV10's barriers to 0.008 eV on average (1% of their mean size), and 159 reaction energies to 0.012 eV (1%). A finer k-mesh moved such values by under 0.01 eV on average (under 1%), and by 0.17 eV at most.", "Energies are electronic ones, extrapolated to no smearing, with no zero-point, thermal or entropy terms and no spin–orbit coupling. They hold for this slab and coverage, and the slab's size wasn't varied for this case."], "doubts": ["Some of these results are doubtful; see the notes after them."], "reacting_bonds": {"site_and_mechanism": "the two atoms leave together", "bonds_to_break": ["P11–Si23", "P11–Si27", "P12–Si28", "P12–Si24"]}, "outcome": "Three saddles were found on the path. The path's largest rise is from the surface before the step to the products apart.", "values": [{"quantity": "barrier", "definition": "The energy of saddle 3 less that of the surface before the step. It's the path's largest rise from a minimum to a later saddle.", "eV": {"r²SCAN+rVV10": 4.7, "HSE06-D3(BJ)": 5.0, "rev-vdW-DF2": 4.31, "RPBE": 4.2}, "agreement": "The slab's 3 methods with dispersion span 0.69 eV, or 15% of r²SCAN+rVV10's value.", "zero_point_term_to_add_eV": {"r²SCAN+rVV10": -0.11}}, {"quantity": "reverse barrier", "definition": "The energy of saddle 1 less that of intermediate 1. It's the largest such rise on the way back from the path's end.", "eV": {"r²SCAN+rVV10": 1.17, "HSE06-D3(BJ)": 1.27, "rev-vdW-DF2": 1.08, "RPBE": 1.09}, "agreement": "The slab's 3 methods with dispersion span 0.19 eV, or 16% of r²SCAN+rVV10's value.", "zero_point_term_to_add_eV": {"r²SCAN+rVV10": -0.01}}, {"quantity": "largest rise", "definition": "Each method's own largest rise from one state to a later one, between the reactants and the products, among the states that it calculated. In r²SCAN+rVV10 it's from the surface before the step to the products apart.", "eV": {"r²SCAN+rVV10": 5.05, "HSE06-D3(BJ)": 5.54, "rev-vdW-DF2": 4.63, "RPBE": 4.2}, "agreement": "The slab's 3 methods with dispersion span 0.91 eV, or 18% of r²SCAN+rVV10's value.", "zero_point_term_to_add_eV": {"r²SCAN+rVV10": -0.12}}, {"quantity": "reaction energy", "definition": "The energy of the products apart less that of the surface before the step. It's negative where the step releases energy. The surface after is the lowest of 3 relaxed forms.", "eV": {"r²SCAN+rVV10": 5.05, "HSE06-D3(BJ)": 5.54, "rev-vdW-DF2": 4.63, "RPBE": 3.99}, "agreement": "The slab's 3 methods with dispersion agree on the sign, and span 0.91 eV, or 18% of r²SCAN+rVV10's value. RPBE, without dispersion, has the same sign as r²SCAN+rVV10.", "zero_point_term_to_add_eV": {"r²SCAN+rVV10": -0.12}}, {"quantity": "reaction energy before anything leaves", "definition": "The energy of the path's end less that of the surface before the step.", "eV": {"r²SCAN+rVV10": 4.68, "HSE06-D3(BJ)": 4.98, "rev-vdW-DF2": 4.22, "RPBE": 4.09}, "agreement": "The slab's 3 methods with dispersion agree on the sign, and span 0.76 eV, or 16% of r²SCAN+rVV10's value. RPBE, without dispersion, has the same sign as r²SCAN+rVV10.", "zero_point_term_to_add_eV": {"r²SCAN+rVV10": -0.1}}, {"quantity": "desorption energy of what leaves", "definition": "The energy of the products apart less that of the path's end. It includes the surface's relaxation afterwards, and no barrier to it was searched for.", "eV": {"r²SCAN+rVV10": 0.38, "HSE06-D3(BJ)": 0.56, "rev-vdW-DF2": 0.41, "RPBE": -0.1}, "agreement": "The slab's 3 methods with dispersion agree on the sign, and span 0.18 eV, or 47% of r²SCAN+rVV10's value. RPBE, without dispersion, has the opposite sign to r²SCAN+rVV10.", "zero_point_term_to_add_eV": {"r²SCAN+rVV10": -0.01}}], "rate_constants": {"about": "log₁₀ of rates in s⁻¹ over one saddle at one site, by harmonic transition-state theory. Each takes its method's energies, and r²SCAN+rVV10's quantum vibrations of the atoms that the zero-point terms cover, with those under 50 cm⁻¹ raised to that. The spread is that of the methods with dispersion. It isn't the whole error, since tunnelling, other paths, anharmonic motion and the other atoms' entropy are left out. None is given where a barrier is too low for the theory, or from a molecule that the method binds by under 3kT. They haven't been checked against measurements, and aren't rates of growth or etching.", "tables": [{"of": "From the surface before the step over saddle 3. The products lie above this saddle, so the whole step can be far slower.", "rates": [{"celsius": 400, "log10_per_second": {"r²SCAN+rVV10": -18.1, "HSE06-D3(BJ)": -20.4, "rev-vdW-DF2": -15.2, "RPBE": -14.4}, "spread_in_decades": 5.2}, {"celsius": 600, "log10_per_second": {"r²SCAN+rVV10": -10.0, "HSE06-D3(BJ)": -11.8, "rev-vdW-DF2": -7.8, "RPBE": -7.2}, "spread_in_decades": 4.0}, {"celsius": 800, "log10_per_second": {"r²SCAN+rVV10": -5.0, "HSE06-D3(BJ)": -6.4, "rev-vdW-DF2": -3.2, "RPBE": -2.7}, "spread_in_decades": 3.2}, {"celsius": 1000, "log10_per_second": {"r²SCAN+rVV10": -1.5, "HSE06-D3(BJ)": -2.7, "rev-vdW-DF2": 0.0, "RPBE": 0.4}, "spread_in_decades": 2.7}]}, {"of": "Backwards from intermediate 1 over saddle 1. The molecule can desorb instead, so this doesn't rank gases by how readily they react.", "rates": [{"celsius": 400, "log10_per_second": {"r²SCAN+rVV10": 4.1, "HSE06-D3(BJ)": 3.4, "rev-vdW-DF2": 4.8, "RPBE": 4.7}, "spread_in_decades": 1.4}, {"celsius": 600, "log10_per_second": {"r²SCAN+rVV10": 6.1, "HSE06-D3(BJ)": 5.5, "rev-vdW-DF2": 6.6, "RPBE": 6.6}, "spread_in_decades": 1.1}, {"celsius": 800, "log10_per_second": {"r²SCAN+rVV10": 7.4, "HSE06-D3(BJ)": 6.9, "rev-vdW-DF2": 7.8, "RPBE": 7.8}, "spread_in_decades": 0.9}, {"celsius": 1000, "log10_per_second": {"r²SCAN+rVV10": 8.2, "HSE06-D3(BJ)": 7.8, "rev-vdW-DF2": 8.6, "RPBE": 8.6}, "spread_in_decades": 0.8}]}]}, "notes": ["HSE06-D3(BJ)'s values are less sure, since the program warned of the surface before the step, saddle 1, intermediate 1, saddle 2, saddle 3, the path's end and the surface after the step (dispersion reference change).", "In rev-vdW-DF2 the atoms' moments differ much from r²SCAN+rVV10's in saddle 3 and the surface after the step.", "In RPBE the atoms' moments differ much from r²SCAN+rVV10's in the surface after the step."], "states": {"about": "All of these are r²SCAN+rVV10's, unless a key names another method. An atom's number is its place in the cell, and a bonded neighbour is any atom within about 1.3 times the sum of the covalent radii, which at a saddle can be a mere contact. Energies count from the surface before the step, with any arriving gas far away. An imaginary wavenumber is from DFT's curvature along a direction that the optimiser's model gave, so its size is a lower limit. Bader's charges are left out where their basins were doubtful, and on a slab with covalent bonds between like atoms, where their signs can mislead. Löwdin's are on another scale, and are too positive by the electrons that their orbitals miss, as their mean shows. Atoms' moments are Hirshfeld's. A slab's gap and edges are those of the whole thin slab at its k-points, surface states and underside included, so they aren't the material's own. Those points omit Γ, so they can overstate even the slab's gap, and serve only to compare states. Where a molecule has no bound empty level, its LUMO is a state of its box. The dipole is the whole cell's, and is positive where its positive end is on top.", "in_order": [{"state": "the surface before the step", "is": "a minimum", "energy_eV": 0.0, "lengths_Å": {"P11–Si23": 2.32, "P11–Si27": 2.32, "P12–Si28": 2.32, "P12–Si24": 2.32}, "bonded_neighbours_Å": {"P11": "P12 2.30, Si23 2.32, Si27 2.32", "P12": "P11 2.30, Si28 2.32, Si24 2.32", "Si23": "P11 2.32, Si39 2.32, Si7 2.39, Si38 2.40", "Si24": "P12 2.32, Si8 2.34, Si39 2.35, Si40 2.40", "Si27": "P11 2.32, Si43 2.32, Si15 2.39, Si42 2.40", "Si28": "P12 2.32, Si16 2.34, Si43 2.35, Si44 2.40"}, "loewdin_charges_e": {"P11": -0.07, "P12": -0.05, "Si23": 0.16, "Si24": 0.1, "Si27": 0.16, "Si28": 0.1, "mean of all atoms": 0.04}, "gap_eV": {"r²SCAN+rVV10": 0.63, "HSE06-D3(BJ)": 1.0}, "band_edges_from_the_vacuum_eV": {"r²SCAN+rVV10": {"highest_filled": -5.4, "lowest_empty": -4.77}, "HSE06-D3(BJ)": {"highest_filled": -5.56, "lowest_empty": -4.56}}, "dipole_e_Å": -0.39}, {"state": "the path's start", "is": "a minimum", "energy_eV": 0.0, "lengths_Å": {"P11–Si23": 2.32, "P11–Si27": 2.32, "P12–Si28": 2.32, "P12–Si24": 2.32}}, {"state": "saddle 1", "is": "a saddle", "energy_eV": 3.35, "lengths_Å": {"P11–Si23": 3.43, "P11–Si27": 2.24, "P12–Si28": 2.55, "P12–Si24": 2.43}, "imaginary_wavenumber_per_cm": 165, "bonded_neighbours_Å": {"P11": "Si27 2.24, Si15 2.65, P12 2.28", "P12": "P11 2.28, Si24 2.43, Si28 2.55, Si23 2.59, Si39 2.74, Si43 2.81", "Si23": "Si39 2.35, Si7 2.37, Si38 2.43, P12 2.59", "Si24": "Si8 2.31, Si39 2.36, Si40 2.44, P12 2.43", "Si27": "P11 2.24, Si15 2.31, Si43 2.33, Si42 2.34", "Si28": "Si16 2.27, Si43 2.35, Si44 2.37, P12 2.55"}, "loewdin_charges_e": {"P11": -0.04, "P12": 0.1, "Si23": 0.06, "Si24": 0.04, "Si27": 0.16, "Si28": -0.06, "mean of all atoms": 0.04}, "gap_eV": {"r²SCAN+rVV10": 0.42, "HSE06-D3(BJ)": 0.72}, "dipole_e_Å": -0.27, "other_bonds_since_the_reactants": "P11–Si15, P12–Si39 and P12–Si43 formed"}, {"state": "intermediate 1", "is": "a minimum", "energy_eV": 2.18, "lengths_Å": {"P11–Si23": 4.17, "P11–Si27": 2.26, "P12–Si28": 3.5, "P12–Si24": 3.52}, "bonded_neighbours_Å": {"P11": "Si27 2.26, Si15 2.27, P12 2.29", "P12": "Si27 2.26, Si23 2.34, P11 2.29", "Si23": "P12 2.34, Si7 2.37, Si38 2.38, Si39 2.40", "Si24": "Si40 2.40, Si39 2.41, Si8 2.43, Si28 2.77", "Si27": "P12 2.26, P11 2.26, Si42 2.32, Si43 2.37, Si15 2.55", "Si28": "Si43 2.34, Si44 2.37, Si16 2.49, Si24 2.77"}, "loewdin_charges_e": {"P11": 0.01, "P12": -0.06, "Si23": 0.15, "Si24": 0.03, "Si27": 0.19, "Si28": 0.08, "mean of all atoms": 0.04}, "gap_eV": {"r²SCAN+rVV10": 0.5, "HSE06-D3(BJ)": 0.83}, "dipole_e_Å": -0.27, "other_bonds_since_the_reactants": "P11–Si15, P12–Si23, P12–Si27 and Si24–Si28 formed"}, {"state": "saddle 2", "is": "a saddle", "energy_eV": 2.77, "lengths_Å": {"P11–Si23": 4.39, "P11–Si27": 3.2, "P12–Si28": 3.96, "P12–Si24": 4.12}, "imaginary_wavenumber_per_cm": 141, "bonded_neighbours_Å": {"P11": "P12 2.17, Si15 2.36", "P12": "P11 2.17, Si27 2.20, Si23 2.33", "Si23": "P12 2.33, Si7 2.37, Si39 2.39, Si38 2.40", "Si24": "Si39 2.40, Si40 2.40, Si8 2.42, Si28 2.78", "Si27": "P12 2.20, Si43 2.30, Si15 2.32, Si42 2.32", "Si28": "Si43 2.36, Si44 2.38, Si16 2.43, Si24 2.78"}, "loewdin_charges_e": {"P11": -0.08, "P12": -0.05, "Si23": 0.19, "Si24": 0.02, "Si27": 0.15, "Si28": 0.07, "mean of all atoms": 0.04}, "moments_muB": {"cell": 0.0, "Si16": 0.55, "P11": -0.42, "Si3": 0.34, "Si4": -0.32}, "gap_eV": {"r²SCAN+rVV10": 0.15, "HSE06-D3(BJ)": 0.54}, "dipole_e_Å": -0.31, "other_bonds_since_the_reactants": "P11–Si15, P12–Si23 and P12–Si27 formed"}, {"state": "intermediate 2", "is": "a minimum", "energy_eV": 2.55, "lengths_Å": {"P11–Si23": 4.24, "P11–Si27": 3.09, "P12–Si28": 4.36, "P12–Si24": 4.55}, "other_bonds_since_the_reactants": "P11–Si15, P12–Si23, P12–Si27 and Si24–Si28 formed"}, {"state": "saddle 3", "is": "a saddle", "energy_eV": 4.7, "lengths_Å": {"P11–Si23": 4.1, "P11–Si27": 3.57, "P12–Si28": 3.97, "P12–Si24": 3.56}, "imaginary_wavenumber_per_cm": 22, "bonded_neighbours_Å": {"P11": "P12 1.91", "P12": "P11 1.91", "Si23": "Si38 2.38, Si39 2.38, Si7 2.41, Si27 2.72", "Si24": "Si40 2.38, Si39 2.39, Si8 2.40, Si28 2.73", "Si27": "Si43 2.38, Si42 2.38, Si15 2.41, Si23 2.72", "Si28": "Si44 2.38, Si43 2.38, Si16 2.40, Si24 2.73"}, "loewdin_charges_e": {"P11": 0.04, "P12": 0.03, "Si23": 0.05, "Si24": 0.04, "Si27": 0.04, "Si28": 0.04, "mean of all atoms": 0.04}, "moments_muB": {"cell": 0.0, "Si4": 0.37, "Si3": -0.37, "Si15": 0.22, "Si16": -0.21}, "gap_eV": {"r²SCAN+rVV10": 0.44, "HSE06-D3(BJ)": 0.72}, "dipole_e_Å": -0.21}, {"state": "the path's end", "is": "a minimum", "energy_eV": 4.68, "lengths_Å": {"P11–Si23": 4.19, "P11–Si27": 3.59, "P12–Si28": 4.15, "P12–Si24": 3.55}, "bonded_neighbours_Å": {"P11": "P12 1.91", "P12": "P11 1.91", "Si23": "Si39 2.37, Si38 2.38, Si7 2.42, Si27 2.73", "Si24": "Si40 2.39, Si8 2.40, Si39 2.41, Si28 2.75", "Si27": "Si42 2.39, Si15 2.41, Si43 2.41, Si23 2.73", "Si28": "Si43 2.36, Si44 2.38, Si16 2.42, Si24 2.75"}, "loewdin_charges_e": {"P11": 0.03, "P12": 0.03, "Si23": 0.07, "Si24": 0.02, "Si27": 0.02, "Si28": 0.07, "mean of all atoms": 0.04}, "moments_muB": {"cell": 0.0, "Si4": -0.31, "Si3": 0.31}, "gap_eV": {"r²SCAN+rVV10": 0.49, "HSE06-D3(BJ)": 0.8}, "dipole_e_Å": -0.25, "other_bonds_since_the_reactants": "Si23–Si27 and Si24–Si28 formed"}, {"state": "the surface after the step", "is": "a minimum", "bonded_neighbours_Å": {"Si23": "Si39 2.36, Si38 2.38, Si7 2.43, Si27 2.75", "Si24": "Si40 2.39, Si39 2.40, Si8 2.40, Si28 2.76", "Si27": "Si42 2.39, Si43 2.40, Si15 2.41, Si23 2.75", "Si28": "Si43 2.36, Si44 2.38, Si16 2.43, Si24 2.76"}, "loewdin_charges_e": {"Si23": 0.06, "Si24": 0.01, "Si27": 0.01, "Si28": 0.06, "mean of all atoms": 0.04}, "moments_muB": {"cell": 0.0, "Si4": -0.31, "Si3": 0.31, "Si7": -0.16, "Si16": 0.16}, "gap_eV": {"r²SCAN+rVV10": 0.47, "HSE06-D3(BJ)": 0.77}, "band_edges_from_the_vacuum_eV": {"r²SCAN+rVV10": {"highest_filled": -5.07, "lowest_empty": -4.6}, "HSE06-D3(BJ)": {"highest_filled": -5.17, "lowest_empty": -4.4}}, "dipole_e_Å": -0.16, "other_bonds_since_the_reactants": "Si23–Si27 and Si24–Si28 formed"}, {"state": "the leaving gas", "is": "a molecule of P₂", "bonded_neighbours_Å": {"P11": "P12 1.89", "P12": "P11 1.89"}, "loewdin_charges_e": {"P11": 0.09, "P12": 0.09, "mean of all atoms": 0.09}, "homo_lumo_gap_eV": {"r²SCAN+rVV10": 4.07, "HSE06-D3(BJ)": 4.73}}]}, "structures": {"about": "Positions in Å of the reacting groups and the atoms that hold them, with the vacuum along +z. The slab is periodic in its plane, so two bonded atoms may be printed a cell apart. The minima and saddles are r²SCAN+rVV10's.", "the path's start": "Si7 8.30 3.92 15.17; Si8 10.52 3.87 14.55; P11 8.42 7.69 15.01; P12 10.72 7.69 15.05; Si15 8.30 11.45 15.17; Si16 10.51 11.51 14.55; Si23 7.87 5.81 13.76; Si24 11.36 5.89 13.73; Si27 7.87 9.57 13.76; Si28 11.36 9.48 13.73; Si38 5.78 5.79 12.57; Si39 9.59 5.78 12.20; Si40 13.45 5.79 12.55; Si42 5.78 9.58 12.57; Si43 9.59 9.59 12.20; Si44 13.45 9.59 12.55", "saddle 1": "Si7 8.27 3.89 15.23; Si8 10.46 3.81 14.52; P11 8.24 8.76 15.51; P12 9.71 7.63 14.20; Si15 8.48 11.34 14.97; Si16 10.70 11.50 14.36; Si23 7.92 5.78 13.84; Si24 11.32 5.83 13.84; Si27 7.78 9.69 13.51; Si28 11.44 9.44 13.72; Si38 5.82 5.81 12.61; Si39 9.61 5.74 12.21; Si40 13.41 5.81 12.59; Si42 5.69 9.60 12.46; Si43 9.68 9.57 12.16; Si44 13.46 9.61 12.50", "saddle 2": "Si7 8.37 4.00 15.19; Si8 10.57 4.24 14.51; P11 7.93 9.41 16.52; P12 7.83 8.01 14.86; Si15 8.41 11.12 14.97; Si16 10.79 11.14 14.90; Si23 7.75 5.89 13.90; Si24 11.45 6.37 13.76; Si27 7.78 9.60 13.34; Si28 11.44 9.15 13.67; Si38 5.75 5.80 12.57; Si39 9.57 5.88 12.35; Si40 13.44 5.82 12.53; Si42 5.67 9.63 12.38; Si43 9.71 9.50 12.10; Si44 13.47 9.56 12.50", "saddle 3": "Si7 8.46 4.25 14.68; Si8 10.71 4.24 14.63; P11 8.90 8.42 17.03; P12 10.32 7.14 16.98; Si15 8.47 11.12 14.70; Si16 10.73 11.12 14.66; Si23 7.75 6.32 13.70; Si24 11.47 6.33 13.71; Si27 7.75 9.04 13.71; Si28 11.47 9.06 13.70; Si38 5.75 5.83 12.50; Si39 9.61 5.92 12.27; Si40 13.46 5.83 12.51; Si42 5.75 9.54 12.51; Si43 9.61 9.46 12.27; Si44 13.47 9.56 12.50", "the path's end": "Si7 8.40 4.25 14.91; Si8 10.63 4.28 14.50; P11 9.01 8.41 17.05; P12 10.25 6.97 17.02; Si15 8.58 11.09 14.50; Si16 10.81 11.13 14.92; Si23 7.76 6.24 13.69; Si24 11.47 6.39 13.73; Si27 7.74 8.97 13.73; Si28 11.46 9.14 13.69; Si38 5.74 5.82 12.50; Si39 9.62 5.92 12.27; Si40 13.45 5.83 12.51; Si42 5.76 9.53 12.51; Si43 9.59 9.46 12.27; Si44 13.47 9.56 12.50"}, "notes_on_the_results": {"doubts": ["At saddle 3 none of the step's own bonds is clearly forming or breaking: each is either well beyond a bond's length or little changed by the unstable mode, in which Si15 moves most. So it's either a very loose saddle or that of another motion on the way, such as a group's turning. Values that rest on it are this path's, and a better path may lie lower.", "The program warned of the electronic state or energy of saddle 2 (unconfirmed state).", "The program warned of the electronic state or energy of saddle 3 (unconfirmed state).", "The program warned of the electronic state or energy of the path's end (unconfirmed state)."]}, "run_times": ["relaxations with the learned potential PET-MAD and D3(BJ) (144 atoms): 53 s on 8 vCPUs (AMD EPYC).", "r²SCAN+rVV10 relaxation in our DFT code, with the learned potential PET-MAD choosing the steps, 8 runs (142 to 144 atoms): 64 to 650 s each on 16 vCPUs (AMD EPYC, Intel Xeon).", "r²SCAN+rVV10 single point in our DFT code, with a search for lower electronic states, 16 runs (142 to 144 atoms): 108 to 2,594 s each on 16 vCPUs (AMD EPYC, Intel Xeon).", "search for the step's paths with the learned potential PET-MAD and D3(BJ) (144 atoms): 1,832 s on 16 vCPUs (AMD EPYC).", "r²SCAN+rVV10 search for saddles and their ends in our DFT code, with the learned potential PET-MAD choosing the steps, 2 runs (144 atoms): 12,884 to 54,043 s each on 16 vCPUs (AMD EPYC, Intel Xeon).", "r²SCAN+rVV10 relaxation of a molecule in our DFT code, with the learned potential PET-MAD choosing the steps (2 atoms): 11 s on 8 vCPUs (AMD EPYC).", "r²SCAN+rVV10 single point of a molecule in our DFT code, with a search for lower electronic states (2 atoms): 16 s on 8 vCPUs (AMD EPYC).", "rev-vdW-DF2 single point of a molecule in our DFT code, with a search for lower electronic states (2 atoms): 17 s on 8 vCPUs (Intel Xeon).", "RPBE single point of a molecule in our DFT code, with a search for lower electronic states (2 atoms): 8 s on 8 vCPUs (Intel Xeon).", "HSE06-D3(BJ) single point of a molecule in our DFT code, with a search for lower electronic states (2 atoms): 15 s on 8 vCPUs (Intel Xeon).", "rev-vdW-DF2 single point in our DFT code, with a search for lower electronic states, 2 runs (144 atoms): 75 to 233 s each on 16 vCPUs (AMD EPYC, Intel Xeon).", "RPBE single point in our DFT code, with a search for lower electronic states, 2 runs (144 atoms): 76 to 266 s each on 16 vCPUs (AMD EPYC, Intel Xeon).", "HSE06-D3(BJ) single point in our DFT code, with a search for lower electronic states (144 atoms): 20 s on one H200.", "rev-vdW-DF2 single points on 5 structures in our DFT code, with a search for lower electronic states (144 atoms): 1,508 s on 16 vCPUs (Intel Xeon).", "RPBE single points on 5 structures in our DFT code, with a search for lower electronic states (144 atoms): 1,279 s on 16 vCPUs (Intel Xeon).", "HSE06-D3(BJ) single points on 5 structures in our DFT code, with a search for lower electronic states (144 atoms): 157 s on one H100.", "r²SCAN+rVV10 force constants by finite differences in our DFT code, 7 runs (142 to 144 atoms): 1,214 to 28,295 s each on 16 vCPUs (AMD EPYC, Intel Xeon).", "r²SCAN+rVV10 force constants by finite differences in our DFT code (2 atoms): 33 s on 8 vCPUs (Intel Xeon).", "HSE06-D3(BJ) single point in our DFT code, with a search for lower electronic states (144 atoms): 26 s on one H100."]}